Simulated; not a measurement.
{"formula": "Y8Sn3SbTe4", "space_group": "R-3m", "property": "Mössbauer parameters", "of": {"nucleus": "119Sn"}, "method": {"name": "r²SCAN+rVV10", "program": "dft", "known_error": "In our tests its isomer shifts missed 27 measured ones by 0.12 mm/s on average, and its splittings were typically a quarter off, and too large for tin(II)."}, "notes": ["The parameters are for atoms at rest. Velocities are for the γ ray of 23.87 keV. The splitting has the sign of eQVzz, for the excited level's tabulated quadrupole moment Q of −132 mb (Stone, IAEA, INDC(NDS)-0833, 2021).", "The isomer shift is against CaSnO₃ or SnO₂, from the density at the nucleus by a straight line that is fitted to the measured shifts of 27 sites. How well it ranks similar crystals hasn't been tested.", "Spin–orbit coupling is left out, which can move the gradients at and beside Sn, Sb and Te. In our tests it moved some heavy elements' by next to nothing, and Bi's in Bi₂Se₃ by over half."], "structure": {"cell": {"a": 8.756, "c": 21.499}, "sites": [["Y", "6c", 0, 0, 0.2452], ["Y", "18h", 0.1651, 0.8349, 0.0883], ["Sn", "9d", 0.5, 0, 0.5], ["Sb", "3b", 0, 0, 0.5], ["Te", "3a", 0, 0, 0], ["Te", "9e", 0.5, 0, 0]], "relaxed_in": "r²SCAN+rVV10", "starting_structure": "a calculated one from the Alexandria database"}, "values": {"sites": {"Sn": {"isomer_shift_mm_per_s": 1.86, "quadrupole_splitting_mm_per_s": -0.1, "Vzz_1e21_V_per_m2": 1.15, "asymmetry": 0.28, "Vzz_axis": "along c"}}}, "ground_state": {"method": "r²SCAN+rVV10", "program": "dft", "energy_above_hull_meV_per_atom": 0, "magnetic_order": "none"}, "notes_on_the_results": {"notes": ["At Sn, a coarser mesh of k-points changes the quadrupole splitting by 0.01 mm/s.", "By Löwdin's projections, Sn's valence shell holds 1.38 s and 3.41 p electrons, of which the p orbital along the axis of Vzz holds 1.16 electrons, and the two across it 1.13 each on average. These counts move charge from anions to cations, so they compare only between sites with like neighbours, and to about 0.03 electron. In our tests an imbalance of under 0.2 electron followed the gradient poorly. In a few test crystals an s electron was worth about +3.6 mm/s of shift, and a p electron −0.4."]}, "run_times": {"this_property": ["r²SCAN+rVV10 single point with electric field gradients, 2 runs (16 atoms): 14 s (6×6×6 k-mesh) and 22 s (432 k-points) on 16 vCPUs (AMD EPYC).", "r²SCAN+rVV10 single point (16 atoms, 8×8×8 k-mesh): 37 s on 16 vCPUs (AMD EPYC).", "Together these used 19 vCPU-minutes."]}}